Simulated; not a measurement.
{"formula": "La5Si3O13", "space_group": "P6_3/m", "property": "band gap", "method": {"name": "HSE06, without phonons or spin–orbit coupling", "program": "dft", "known_error": "We have no test on such magnets, and in our tests on 44 magnetic insulators of 3d metals HSE06 missed the measured gap by 0.7 eV on average."}, "notes": ["HSE06's band edges were sought on its k-mesh, at points where the ground state's bands lie at or near their edges, and where its own levels pointed to a narrower gap. So a place that symmetry doesn't fix is usually taken from those bands, and is only rough.", "Coordinates of k are in the reciprocal axes of the conventional cell.", "The remaining notes are on the crystal's structure and ground state.", "r²SCAN can choose the wrong magnetic order, or give one to a crystal that really has none."], "structure": {"cell": {"a": 9.787, "c": 7.215}, "sites": [["La", "4f", "1/3", "2/3", 0.0085], ["La", "6h", 0.0118, 0.2435, 0.25], ["Si", "6h", 0.4, 0.3676, 0.25], ["O", "2a", 0, 0, 0.25], ["O", "6h", 0.1585, 0.6822, 0.25], ["O", "6h", 0.5298, 0.122, 0.25], ["O", "12i", 0.093, 0.344, 0.5693]], "relaxed_in": "r²SCAN", "starting_structure": "a calculated one from the Materials Project"}, "values": {"band_gap_eV": 0.47, "gap_type": "indirect", "valence_top_at": "A", "conduction_bottom_at": "Γ", "least_direct_gap_eV": 0.84, "least_direct_gap_at": "near k = (0.33, 0.33, 0.4)", "sizes_of_the_largest_moments_within_atomic_spheres_μB": {"La": 0.13}}, "ground_state": {"method": "r²SCAN", "program": "dft", "energy_above_hull_meV_per_atom": 49, "band_gap_eV": 0.15, "magnetic_order": "antiferromagnetic"}, "run_times": {"this_property": ["HSE06 single point with band energies, 4 runs (42 atoms, 3×3×3 k-mesh, spin-polarised): from 98 s (bands at 4 k-points) to 5.6 min (bands at 9 k-points) on 32 vCPUs, summing to 14 min."]}}